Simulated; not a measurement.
{"material": "amorphous Si₅₅B₂₉H₁₁C₅ at 2.268 g/cm³", "nominal_atomic_percent": {"B": 29.0, "C": 5.0, "H": 11.0, "Si": 55.0}, "how_its_cells_were_made": "Learned potentials (NEPs) cooled 6 melts of about 109 atoms (starting temperature 2400 to 2500 K) at 5.2 to 5.5 K/ps, at the stated density. Of several coolings of each, the amorphous one of lowest energy was annealed by the learned potential PET-MAD. The amorphous ones were 6 from NEP89. VASP, in r²SCAN+rVV10 without spin, then relaxed each glass's atoms at 0 K. Springs hindered gas molecules from forming while it was hot. The density is an input. So fast a quench leaves far more dangling bonds than a real film has, and the composition may really crystallise or unmix.", "cell": "Number 4 of 6. One cell's values scatter about the glass's.", "atoms_in_the_cell": {"B": 32, "C": 6, "H": 12, "Si": 61}, "structure": {"method": "A learned potential's quench, last relaxed in r²SCAN+rVV10 by our DFT code.", "cubic_cell_side_angstrom": 11.621, "positions_angstrom": {"B": [[6.98, 10.01, 4.73], [3.01, 4.0, 9.32], [9.17, 7.08, 10.23], [9.54, 5.89, 6.99], [2.25, 10.69, 5.48], [4.03, 3.6, 0.97], [1.82, 1.98, 0.13], [11.49, 2.17, 3.42], [3.45, 2.0, 0.69], [10.04, 7.42, 6.49], [2.96, 4.8, 0.57], [10.83, 2.03, 1.82], [1.86, 6.08, 0.14], [8.52, 5.69, 11.03], [4.51, 0.42, 4.84], [9.66, 7.97, 4.81], [5.44, 0.47, 3.42], [7.56, 1.31, 5.23], [4.88, 2.72, 11.35], [9.5, 4.8, 0.41], [7.13, 1.01, 3.48], [11.22, 5.86, 6.49], [9.91, 6.42, 0.11], [5.93, 1.8, 4.49], [5.31, 10.51, 4.36], [2.36, 3.22, 1.3], [11.34, 0.58, 2.7], [8.05, 11.42, 4.34], [6.72, 10.9, 3.35], [2.37, 7.53, 8.38], [2.7, 0.96, 8.51], [3.96, 4.0, 10.76]], "C": [[1.4, 10.63, 6.73], [10.64, 8.59, 7.45], [1.53, 8.15, 5.44], [2.23, 9.32, 4.69], [2.98, 0.44, 5.1], [1.96, 8.96, 8.79]], "H": [[1.53, 9.65, 3.89], [9.88, 9.07, 4.35], [4.82, 0.7, 2.44], [5.08, 11.06, 5.56], [3.73, 3.86, 8.36], [3.72, 0.98, 1.22], [3.34, 7.31, 7.69], [2.42, 0.92, 4.29], [9.19, 11.21, 4.12], [1.44, 0.86, 0.44], [2.24, 7.33, 5.64], [10.61, 11.51, 3.36]], "Si": [[6.04, 4.5, 6.6], [9.81, 7.8, 1.56], [0.02, 7.06, 4.88], [7.72, 1.04, 9.56], [7.84, 10.91, 6.33], [8.85, 2.96, 8.66], [6.3, 6.04, 8.35], [5.9, 3.7, 3.67], [9.88, 10.35, 7.3], [6.22, 1.16, 11.4], [5.55, 2.06, 6.51], [7.48, 1.89, 1.67], [0.86, 8.89, 7.08], [0.0, 5.38, 0.68], [5.73, 9.04, 10.14], [1.45, 3.42, 3.13], [11.16, 2.13, 5.46], [0.67, 6.29, 8.28], [6.36, 8.03, 7.14], [6.71, 5.87, 0.34], [5.17, 10.58, 0.2], [9.21, 10.82, 9.47], [0.0, 0.24, 6.85], [8.83, 9.77, 0.82], [3.21, 9.9, 1.45], [6.02, 3.81, 1.31], [3.15, 1.72, 6.55], [8.21, 4.59, 3.6], [8.94, 2.42, 6.26], [2.58, 3.73, 5.24], [9.3, 3.39, 1.84], [4.57, 7.0, 3.39], [5.08, 9.88, 8.0], [8.14, 8.9, 10.29], [2.95, 2.1, 10.09], [2.73, 10.57, 8.13], [5.22, 6.71, 10.32], [0.75, 9.01, 10.22], [0.64, 1.03, 8.92], [0.58, 4.09, 6.41], [8.57, 5.48, 8.77], [2.78, 6.24, 2.04], [11.36, 11.12, 10.43], [6.72, 9.75, 1.73], [7.75, 8.32, 5.32], [10.74, 7.7, 9.19], [1.06, 4.11, 8.73], [0.1, 3.01, 0.26], [0.68, 5.68, 2.98], [8.58, 6.88, 3.34], [8.37, 4.64, 5.91], [6.36, 0.26, 7.83], [10.5, 11.56, 0.92], [4.5, 5.12, 4.89], [1.0, 10.82, 1.96], [1.83, 8.14, 0.56], [0.23, 8.66, 2.16], [3.01, 5.87, 10.13], [3.85, 9.21, 3.72], [10.99, 2.84, 9.66], [6.58, 7.41, 2.19]]}}, "density": {"method": "It's an input.", "g_per_cm3": 2.27}, "pressure": {"method": "The static pressure at that density, in r²SCAN+rVV10 by our DFT code.", "known_error": "It was within 1.5 GPa of VASP's in 19 films. It depends on the quench, and isn't a prediction of a deposited film's stress.", "gpa": -1.2}, "thermal_conductivity": {"method": "Calculated by the harmonic theory of Allen and Feldman, in r²SCAN+rVV10 without spin, by our plane-wave PAW DFT code. That relaxed the cell's atoms again at its volume, to 0.003 eV/Å, and found its force constants by perturbation theory, at 500 eV and the k-point (¼, ¼, ¼). They were interpolated to 4×4×4 wavevectors. The long-ranged forces of the Born charges are left out in this cell, where the filled and empty levels at that k-point, which may be a defect's, lie within 0.5 eV, and the levels there are smeared by 0.05 eV. A mode's diffusivity sums its couplings to the others by the heat flux, and we gave that sum's delta function a Gaussian's standard deviation of 1.3 meV, which is four spacings of the lower half of the modes. The modes have Bose–Einstein statistics, and the structure is frozen at every temperature. Anharmonicity, the long free paths of sound waves, any electrons' heat and a film's interfaces are left out.", "known_error": "It failed its check, and can read far too low. For 17 films of silicon nitride, silicon and carbon at room temperature, it gave a median 0.7 of the measured value, and 0.4 to 1.0 for eight in ten. It told them apart no better than one constant does. Hydrogenated silicon came out at a third of the measured value, and a bulk diamond-like carbon at under a tenth. Three carbon films read 0.8 to 1.5 at room temperature, and 0.4 to 0.9 at 100 K.", "cautions": ["Some of these results are doubtful; see the notes after them."], "at_300_k_w_per_m_k": 0.72, "along_x_y_and_z_at_300_k_w_per_m_k": [0.703, 0.797, 0.66], "by_temperature_w_per_m_k": {"100 K": 0.4, "150 K": 0.545, "200 K": 0.632, "250 K": 0.686, "300 K": 0.72, "400 K": 0.759, "500 K": 0.779, "600 K": 0.79}, "notes_on_the_results": {"cautions": ["In this cell, halving or doubling the Gaussian changes the value at 100 K by 15%."]}}, "run_times": ["r²SCAN+rVV10 relaxation, perturbation theory and Allen–Feldman sums in our DFT code (111 atoms): 613 s on 16 vCPUs (AMD EPYC)."]}